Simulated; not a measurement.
{"material": "Ruddlesden–Popper Sr₄Hf₃O₁₀, as a (001) film at −2% biaxial strain", "wanted": "its permittivity, soft modes and gap, as a capacitor's dielectric", "series": ["Ruddlesden–Popper Sr₄M₃O₁₀, as a (001) film at −2% biaxial strain: M changes", "Ruddlesden–Popper Srₙ₊₁HfₙO₃ₙ₊₁, as a (001) film at −2% biaxial strain: n changes", "Ruddlesden–Popper Sr₄Hf₃O₁₀, as a (001) film under biaxial strain: the strain changes", "Ruddlesden–Popper A₄Hf₃O₁₀, as a (001) film at −2% biaxial strain: A changes"], "method": "Plane-wave PAW DFT in VASP 6.6.1 (a patched build, r10), at 0 K and without spin, in a neutral periodic cell, Sr₈Hf₆O₂₀. It has a cutoff of 600 eV, mostly the GW potentials, a correction for Pulay stress, and 16 k-points, moved a quarter of a step off Γ. The learned potential PET-MAD searched for distortions from 33 shaken starts, and PBEsol relaxed its lowest 3 minima and went on from the lowest. Each functional relaxed the atoms and the lattice itself, and went on downhill wherever a vibration at Γ was unstable, alone or with a strain, whose stiffness was taken from the learned potential. So only distortions with this cell's period were tried. The film is a bulk cell with no surfaces, which can stretch and shear out of its plane. Its strain is counted from the stress-free cell's lattice in the same functional, made tetragonal at its own volume, and is positive in tension. Force constants are by central differences: along all 99 directions in PBEsol, and along the soft and polar ones (23 in r²SCAN+rVV10 and 21 in the LDA) in the others, with PBEsol's between the rest. Optical permittivities and Born charges are by perturbation theory, which VASP doesn't have for meta-GGAs. So each permittivity that is labelled r²SCAN+rVV10 has that functional's structure and forces, but PBEsol's optical part and Born charges on that structure. For fields of 1 MV/cm, the atoms are relaxed at fixed strain under the field's forces on their zero-field Born charges, with the symmetry that the field leaves. Gaps are on a finer mesh through Γ. A hybrid's is for the r²SCAN+rVV10 structure, as PBEsol's gap there plus the hybrid's change from it on a coarse mesh. The dielectric-dependent hybrid is PBE0 with its share of exact exchange set to 1 over PBEsol's mean optical permittivity there.", "definitions": "Permittivities are relative and at fixed strain, for one domain with classical ions at 0 K, and have no part from moving walls, hopping defects or carriers. a, b and c are the conventional axes of the ideal Ruddlesden–Popper structure, as this cell deforms them. Where it shears them, values along a, b and c are along the three perpendicular directions that lie nearest to them. A mean is a third of the trace. A numerical range is for every force constant being 0.1 eV/Å² stiffer or softer, and a permittivity is given as over a value where a direction that carries a dipole is too flat to resolve. The permittivity between two fields is the change in electric displacement over the change in field, each applied to the relaxed cell. An axis's soft mode is the lowest transverse vibration that gives at least a tenth of the ions' permittivity along it, or else the one that gives most. Where several give about a tenth, a slight change in the forces can change which that is. Even with no strain, a film's plane can split equal vibrations, and so their share. A negative frequency is an imaginary one. A polar distortion is one that allows a polarisation which the ions on their ideal sites wouldn't, and may be only a dopant's off-centring. Shifts are from the nearest ideal sites, less the anions' mean shift. Their polarisation has no part from the electrons, and includes that of the atoms that move around a dopant or vacancy, which isn't ferroelectricity. Space groups hold within 0.012 Å, and coordinations are Hoppe's effective ones. A cell's framework is the bonds of the cations on Hf's sites, up to 1.3 times each one's mean length. The cell counts as its phase while it keeps most of the ideal framework's bonds, gains few others, and keeps roughly its shape, so it may be tilted, distorted, or rebuilt around a dopant.", "known_errors": ["Against measurements, where the first method is judged by marks that were set beforehand. In these checks alone, a cell with any polar distortion counts as having a 1/ε of 0, since none of the measured crystals is ferroelectric.", "1/ε of zirconates, hafnates, scandates and like perovskites at room temperature, in r²SCAN+rVV10, PBEsol and the LDA: 22 values are off by a mean 10%, 13% and 11%, or with signs −2.5%, −8% and −2.3% (mark 20%). That passes.", "1/ε between undoped oxides or their axes, in r²SCAN+rVV10, PBEsol and the LDA: 20 changes are off by 23%, 24% and 26% of their mean size (mark 50%); the sign is right in 20, 20 and 20 of 20 (mark 80%). That passes. Scored again afterwards, with each polar cell's own permittivity: 20 changes are off by 24%, 26% and 26% of their mean size; the sign is right in 20, 19 and 20 of 20.", "Anatase's soft mode under strain, with no measurement on strained rutile, in r²SCAN+rVV10, PBEsol and the LDA: 3 changes are off by 113%, 121% and 62% of their mean size (mark 50%); the sign is right in 3, 3 and 3 of 3 (mark 100%). That misses.", "The permittivity in a field has no check against measurements for such oxides.", "Undoped oxides' soft modes at room temperature, in r²SCAN+rVV10, PBEsol and the LDA: 11 values are off by a mean 17%, 27% and 15%, or with signs −14%, −27% and −9% (mark 15%). That misses.", "Lattice constants from rutile to RuO₂, IrO₂ and SnO₂, in r²SCAN+rVV10, PBEsol and the LDA: 6 changes are off by 10%, 17% and 16% of their mean size (mark 20%); the sign is right in 6, 6 and 6 of 6 (mark 100%). That passes.", "Undoped oxides' lattice constants at room temperature, in r²SCAN+rVV10, PBEsol and the LDA: 12 values are off by a mean 0.2%, 0.3% and 1.2%, or with signs −0.2%, −0.3% and −1.2% (mark 0.5%). That passes.", "Undoped oxides' optical permittivity, which for the first method is PBEsol's on its structure, in r²SCAN+rVV10, PBEsol and the LDA: 7 values are off by a mean 15%, 16% and 15%, or with signs 15%, 16% and 15% (mark 10%). That misses.", "Undoped oxides' gaps, mostly optical ones, in HSE06, the dielectric-dependent hybrid, r²SCAN+rVV10, PBEsol and the LDA: 18 values are off by a mean 8%, 6%, 29%, 42% and 40%, or with signs −2.6%, 3.0%, −29%, −42% and −40% (mark 10%); 11 changes are off by 38%, 20%, 38%, 48% and 43% of their mean size (mark 50%); the sign is right in 10, 11, 10, 9 and 10 of 11 (mark 80%). That passes.", "A ferroelectric cell's permittivity is that of one frozen domain. So a dopant or strain that makes it more polar can lower it here, and yet raise it at room temperature, by bringing the Curie point nearer. No such permittivity has a check against measurements.", "A finer k-mesh moved a soft mode's force constant by up to 0.1 eV/Å² in rutile, anatase and SrTiO₃, which is about 3% of a permittivity of 100, and 30% of one of 1,000. Equivalent axes can differ by as much. Four cases were repeated whole on finer meshes, which moved their gaps by under 1%.", "In the first 63 repeats in Quantum ESPRESSO, with other potentials, PBEsol's 1/ε differed by a median 3%. Soft crystals differed more: KTaO₃'s permittivity was about 330 here and 2,500 there, and BaO's 109 and 75.", "The learned potential slightly favours polar forms. Of the first 135 cells that were searched again from another seed, two ended lower, by 1 and 4 meV per formula unit. "], "static_permittivity_normal_to_the_film": {"r²SCAN+rVV10": 18.4, "PBEsol": 19.8, "LDA": 18.7}, "static_permittivity_along_a_b_c": {"r²SCAN+rVV10": [29.1, 29.1, 18.4], "PBEsol": [31.4, 31.4, 19.8], "LDA": [30.3, 30.3, 18.7]}, "mean_static_permittivity": {"r²SCAN+rVV10": 25.5, "PBEsol": 27.5, "LDA": 26.4}, "principal_static_permittivities": {"r²SCAN+rVV10": [18.2, 26.8, 31.6], "PBEsol": [19.3, 26.3, 36.9], "LDA": [18.3, 25.3, 35.6]}, "optical_permittivity_along_a_b_c": {"PBEsol on the r²SCAN+rVV10 structure": [4.28, 4.28, 4.35], "PBEsol": [4.28, 4.28, 4.33], "LDA": [4.3, 4.3, 4.36]}, "normal to the film": {"static_permittivity's_numerical_range": {"r²SCAN+rVV10": [18.2, 18.6], "PBEsol": [19.6, 20.1], "LDA": [18.5, 18.9]}, "permittivity_between_fields_of_±1_MV_per_cm": {"r²SCAN+rVV10": 18.4, "PBEsol": 19.9, "LDA": 18.7}, "polarisation_gained_in_each_field_uC_per_cm2": {"r²SCAN+rVV10": [1.54, 1.54], "PBEsol": [1.67, 1.67], "LDA": [1.57, 1.57]}, "energy_stored_in_each_field_J_per_cm3": {"r²SCAN+rVV10": [0.77, 0.77], "PBEsol": [0.84, 0.84], "LDA": [0.78, 0.78]}}, "soft_mode_along_a_b_c_per_cm": {"r²SCAN+rVV10": [111, 111, 258], "PBEsol": [102, 102, 232], "LDA": [106, 106, 250]}, "its_share_of_the_ions'_permittivity": {"r²SCAN+rVV10": [0.14, 0.14, 0.51], "PBEsol": [0.23, 0.23, 0.11], "LDA": [0.15, 0.15, 0.45]}, "the_cell's_lowest_and_highest_optical_vibration_per_cm": {"PBEsol": [37, 833]}, "gap_eV": {"r²SCAN+rVV10": 4.82, "PBEsol": 4.21, "LDA": 4.16, "HSE06": 5.91, "dielectric-dependent hybrid": 6.48}, "dielectric-dependent_hybrid's_share_of_exact_exchange": 0.233, "space_group": {"r²SCAN+rVV10": "P2_1/c", "PBEsol": "P2_1/c", "LDA": "P2_1/c"}, "a_b_c_A": {"r²SCAN+rVV10": [3.998, 3.998, 29.681], "PBEsol": [3.997, 3.997, 29.577], "LDA": [3.963, 3.963, 29.351]}, "angles_deg": {"r²SCAN+rVV10": [89.8, 89.8, 90.0], "PBEsol": [89.8, 89.8, 90.0], "LDA": [89.7, 89.7, 90.0]}, "volume_per_formula_unit_A3": {"r²SCAN+rVV10": 237.19, "PBEsol": 236.29, "LDA": 230.46}, "mean_polar_shift_of_Hf_along_a_b_c_A": {"r²SCAN+rVV10": [0.0, 0.0, 0.0], "PBEsol": [0.0, 0.0, 0.0], "LDA": [0.0, 0.0, 0.0]}, "mean_angle_at_the_anions_that_join_octahedra_deg": {"r²SCAN+rVV10": 158.9, "PBEsol": 157.5, "LDA": 156.8}, "as_a_film": {"normal_along_a_b_c": [0.0, 0.0, 1.0], "mean_stress_in_the_plane_GPa": {"r²SCAN+rVV10": -3.4, "PBEsol": -3.5, "LDA": -3.4}, "energy_over_the_stress-free_cell_meV_per_formula_unit": {"r²SCAN+rVV10": 119.6, "PBEsol": 140.6, "LDA": 141.9}}, "what_explains_them_in_r²SCAN+rVV10": {"by_element": {"Sr": {"mean_bond_A": 2.664, "shortest_bond_A": 2.459, "coordination": 7.6, "largest_shift_A": 0.14, "mean_PBEsol_born_charge_along_a_b_c_e": [2.39, 2.39, 2.75]}, "Hf": {"mean_bond_A": 2.064, "shortest_bond_A": 2.044, "coordination": 6.0, "largest_shift_A": 0.07, "mean_PBEsol_born_charge_along_a_b_c_e": [5.7, 5.7, 5.29]}, "O": {"largest_shift_A": 0.47, "mean_PBEsol_born_charge_along_a_b_c_e": [-2.66, -2.66, -2.69]}}, "framework's_bonds": {"ideal": 36, "lost": 0, "new": 0}, "valence_edge": {"over_the_mean_potential_at_the_oxygen_cores_eV": 121.52, "elements'_shares": {"O": 0.93, "Hf": 0.06}}, "conduction_edge": {"over_the_mean_potential_at_the_oxygen_cores_eV": 126.34, "elements'_shares": {"Hf": 0.71, "Sr": 0.22, "O": 0.07}}}, "changes": {"from": "Ruddlesden–Popper Sr₄Hf₃O₁₀, as a (001) film at 0% biaxial strain", "1000 over the static permittivity normal to the film": {"r²SCAN+rVV10": 1.5, "PBEsol": 0.8, "LDA": 1.5, "methods_agree_on_the_sign": "yes"}, "1000 over the mean static permittivity": {"r²SCAN+rVV10": -0.9, "PBEsol": -1.6, "LDA": -3.0, "methods_agree_on_the_sign": "yes"}, "the permittivity between fields of ±1 MV/cm normal to the film": {"r²SCAN+rVV10": -0.5, "PBEsol": -0.3, "LDA": -0.5, "methods_agree_on_the_sign": "too close to tell"}, "the gap, in eV": {"r²SCAN+rVV10": 0.06, "PBEsol": 0.04, "LDA": -0.01, "HSE06": 0.08, "dielectric-dependent hybrid": 0.05, "methods_agree_on_the_sign": "too close to tell"}}, "r²SCAN+rVV10_structure": {"cell_A": [[3.998, 3.998, 0.0], [3.998, -3.998, 0.0], [-2.04, -2.04, -14.841]], "fractional_positions": {"Sr": "0.2001 0.4933 0.4124; 0.0694 0.5046 0.1394; 0.7001 0.0067 0.4124; 0.2999 0.9933 0.5876; 0.5694 0.9954 0.1394; 0.4306 0.0046 0.8606; 0.7999 0.5067 0.5876; 0.9306 0.4954 0.8606", "Hf": "0.3595 0.5001 0.7184; 0.1405 0.0001 0.2816; 0.8595 0.9999 0.7184; 0.0000 0.0000 0.0000; 0.6405 0.4999 0.2816; 0.5000 0.5000 0.0000", "O": "0.1623 0.1946 0.7150; 0.0578 0.6951 0.7262; 0.2821 0.5225 0.5778; 0.4292 0.4770 0.8598; 0.4422 0.1951 0.2738; 0.6623 0.3054 0.7150; 0.2179 0.0225 0.4222; 0.7821 0.9775 0.5778; 0.0708 0.9770 0.1402; 0.9292 0.0230 0.8598; 0.1943 0.3085 0.0054; 0.3377 0.6946 0.2850; 0.5578 0.8049 0.7262; 0.3057 0.8085 0.9946; 0.8377 0.8054 0.2850; 0.9422 0.3049 0.2738; 0.7179 0.4775 0.4222; 0.5708 0.5230 0.1402; 0.8057 0.6915 0.9946; 0.6943 0.1915 0.0054"}}, "run_times": ["a search with the learned potential PET-MAD, 2 runs (34 atoms): 157 to 201 s each on 16 vCPUs (AMD EPYC, Intel Xeon).", "PBEsol relaxation in VASP, 8 runs (34 atoms): 319 to 586 s each on 32 vCPUs (AMD EPYC, Intel Xeon).", "PBEsol forces on displaced atoms in VASP, 10 runs (34 atoms): 1,263 to 2,181 s each on 32 vCPUs (AMD EPYC, Intel Xeon).", "r²SCAN+rVV10 relaxation in VASP, 3 runs (34 atoms): 998 to 1,359 s each on 32 vCPUs (AMD EPYC, Intel Xeon).", "PBEsol permittivity and Born charges by perturbation theory in VASP, 3 runs (34 atoms): 1,682 to 2,130 s each on 32 vCPUs (AMD EPYC).", "r²SCAN+rVV10 forces on displaced atoms in VASP, 14 runs (34 atoms): 446 to 1,396 s each on 32 vCPUs (AMD EPYC, Intel Xeon).", "r²SCAN+rVV10 relaxation under constant forces in VASP, 2 runs (34 atoms): 1,254 to 1,688 s each on 32 vCPUs (AMD EPYC, Intel Xeon).", "r²SCAN+rVV10 levels on a fine mesh in VASP (34 atoms): 441 s on 32 vCPUs (AMD EPYC).", "PBEsol relaxation under constant forces in VASP (34 atoms): 798 s on 32 vCPUs (AMD EPYC).", "PBEsol levels on a fine mesh in VASP, 3 runs (34 atoms): 182 to 523 s each on 32 vCPUs (AMD EPYC).", "LDA relaxation in VASP, 2 runs (34 atoms): 674 to 1,134 s each on 32 vCPUs (AMD EPYC, Intel Xeon).", "LDA forces on displaced atoms in VASP, 6 runs (34 atoms): 295 to 1,714 s each on 32 vCPUs (AMD EPYC, Intel Xeon).", "LDA permittivity and Born charges by perturbation theory in VASP (34 atoms): 2,302 s on 32 vCPUs (Intel Xeon).", "LDA relaxation under constant forces in VASP (34 atoms): 414 s on 32 vCPUs (AMD EPYC).", "LDA levels on a fine mesh in VASP (34 atoms): 201 s on 32 vCPUs (AMD EPYC).", "HSE06 single point in VASP, 2 runs (34 atoms): 1,082 to 1,574 s each on 32 vCPUs (AMD EPYC, Intel Xeon).", "dielectric-dependent hybrid single point in VASP (34 atoms): 1,267 s on 32 vCPUs (Intel Xeon)."]}